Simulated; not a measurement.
{"formula": "Mg2RuIrSn4", "space_group": "Amm2", "property": "Mössbauer parameters", "of": {"nucleus": "193Ir"}, "method": {"name": "r²SCAN", "program": "dft", "known_error": "These runs use's own PAW data, which differ from the ground state's."}, "notes": ["Spin–orbit coupling is left out, which can move the gradients at and beside Ir and Sn. In our tests it moved some heavy elements' by next to nothing, and Bi's in Bi₂Se₃ by over half."], "structure": {"cell": {"a": 8.154, "b": 4.051, "c": 9.87}, "sites": [["Mg", "2a", 0, 0, 0], ["Mg", "2b", 0.5, 0, 0.1322], ["Ru", "2a", 0, 0, 0.2835], ["Ir", "2b", 0.5, 0, 0.8472], ["Sn", "4c", 0.202, 0, 0.7073], ["Sn", "4c", 0.2946, 0, 0.4202]], "relaxed_in": "r²SCAN", "starting_structure": "a calculated one from the Open Quantum Materials Database"}, "values": {"sites": {"Ir": {"isomer_shift_mm_per_s": -0.22, "quadrupole_splitting_mm_per_s": -1.26, "Vzz_1e21_V_per_m2": -8.15, "asymmetry": 0.19, "Vzz_axis": "along a"}}}, "ground_state": {"method": "r²SCAN", "program": "dft", "energy_above_hull_meV_per_atom": 31, "magnetic_order": "none"}, "notes_on_the_results": {"notes": ["The parameters are for atoms at rest. Velocities are for the γ ray of 73 keV. The splitting has the sign of eQVzz, for the ground level's tabulated quadrupole moment Q of +751 mb (Stone, IAEA, INDC(NDS)-0833, 2021).", "By Löwdin's projections in the DFT code, Ir's d orbitals hold 8.34 electrons, and dxy + dx²−y² − (dxz + dyz)/2 − dz² is +0.14, with z along the axis of Vzz. These counts move charge from anions to cations, so they compare only between sites with like neighbours, and to about 0.03 electron. A positive imbalance makes Vzz more positive, but uneven p orbitals, which aren't counted, often outweigh it.", "The isomer shift is against Ir metal, from the density at the nucleus by a straight line that is fitted to the measured shifts of 7 sites. So few sites make the known error itself unsure, and five of them are complex ions, which we calculated in salts of our own choice."]}, "run_times": {"this_property": ["r²SCAN single point with electric field gradients (8 atoms, 2,520 k-points): 4.6 min on 4 vCPUs (Intel Xeon).", "r²SCAN single point with electric field gradients on a coarser k-mesh as a check (8 atoms, 1,152 k-points): 98 s on 4 vCPUs (Intel Xeon).", "r²SCAN single point (8 atoms, 576 k-points): 47 s on 4 vCPUs (AMD EPYC).", "Together these used 28 vCPU-minutes."]}}